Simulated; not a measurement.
{"formula": "SiP2O7", "space_group": "P2_1/c", "property": "shifts of the vibrations at Γ with pressure", "method": {"name": "harmonic modes at Γ, from force constants by perturbation theory in r²SCAN, in cells with 2% less and more volume, with the shape and atoms relaxed", "program": "The DFT code, with our own scripts for the modes and their slopes", "known_error": "In our tests on 14 insulators without moments, half of 62 measured slopes, all under 10 cm⁻¹ per GPa, were met within 0.4, and nine in ten within 1.1."}, "notes": ["A Grüneisen parameter is −d ln ν/d ln V, and a slope is that times the frequency over the bulk modulus, both at zero pressure and 0 K.", "In our tests, two codes' Grüneisen parameters differed by up to 0.15 for lines above 170 cm⁻¹, and mostly by up to 0.4 for those from 90 to 150, and none under 90 was compared. For a line near 90 cm⁻¹ that pressure softens fast, they were −5.9 and −4.4.", "Polar modes are taken at their transverse frequencies.", "The cell's angles change too, so the axes' changes needn't add up to the volume's.", "The remaining notes are on the crystal's structure and ground state.", "The gap in r²SCAN is typically 20 to 30% too narrow, by our tests."], "structure": {"cell": {"a": 4.729, "b": 12.032, "c": 9.079, "beta": 122.56}, "sites": [["Si", "4e", 0.068, 0.1494, 0.3467], ["P", "4e", 0.3308, 0.6974, 0.5525], ["P", "4e", 0.505, 0.5182, 0.804], ["O", "4e", 0.046, 0.7372, 0.5696], ["O", "4e", 0.1802, 0.0361, 0.262], ["O", "4e", 0.2187, 0.5646, 0.1421], ["O", "4e", 0.2436, 0.6874, 0.3672], ["O", "4e", 0.3515, 0.2363, 0.3358], ["O", "4e", 0.3877, 0.1108, 0.5631], ["O", "4e", 0.417, 0.5731, 0.6256]], "relaxed_in": "r²SCAN", "starting_structure": "a measured one from the Crystallography Open Database"}, "values": {"highest_mode_slope_cm-1_per_GPa": 1.8, "highest_mode_gruneisen_parameter": 0.1, "least_gruneisen_parameter_of_modes_from_50_cm-1": 0.04, "modes": [{"frequency_cm-1": 93, "symmetry": "Bg", "allowed_in": "Raman", "gruneisen_parameter": 1.0, "slope_cm-1_per_GPa": 1.4, "kinetic_energy_and_motion": "O 86%"}, {"frequency_cm-1": 105, "symmetry": "Ag", "allowed_in": "Raman", "gruneisen_parameter": 0.5, "slope_cm-1_per_GPa": 0.8, "kinetic_energy_and_motion": "O 72%, P 18%"}, {"frequency_cm-1": 117, "symmetry": "Ag", "allowed_in": "Raman", "gruneisen_parameter": 2.3, "slope_cm-1_per_GPa": 3.9, "kinetic_energy_and_motion": "O 76%, P 17%"}, {"frequency_cm-1": 135, "symmetry": "Au", "allowed_in": "infrared", "gruneisen_parameter": 0.1, "slope_cm-1_per_GPa": 0.1, "kinetic_energy_and_motion": "O 61%, P 26%"}, {"frequency_cm-1": 142, "symmetry": "Ag", "allowed_in": "Raman", "gruneisen_parameter": 0.8, "slope_cm-1_per_GPa": 1.7, "kinetic_energy_and_motion": "O 65%, P 23%"}, {"frequency_cm-1": 146, "symmetry": "Au", "allowed_in": "infrared", "gruneisen_parameter": 0.9, "slope_cm-1_per_GPa": 2.0, "kinetic_energy_and_motion": "O 63%, P 25%"}, {"frequency_cm-1": 157, "symmetry": "Bu", "allowed_in": "infrared", "gruneisen_parameter": 1.9, "slope_cm-1_per_GPa": 4.2, "kinetic_energy_and_motion": "O 85%; turns P₂O₇ groups"}, {"frequency_cm-1": 172, "symmetry": "Bg", "allowed_in": "Raman", "gruneisen_parameter": 1.34, "slope_cm-1_per_GPa": 3.4, "kinetic_energy_and_motion": "O 68%, P 24%"}, {"frequency_cm-1": 178, "symmetry": "Bu", "allowed_in": "infrared", "gruneisen_parameter": 0.68, "slope_cm-1_per_GPa": 1.8, "kinetic_energy_and_motion": "O 70%, Si 15%; bends P₂O₇ groups"}, {"frequency_cm-1": 182, "symmetry": "Bg", "allowed_in": "Raman", "gruneisen_parameter": 1.11, "slope_cm-1_per_GPa": 2.9, "kinetic_energy_and_motion": "O 79%, P 16%"}, {"frequency_cm-1": 189, "symmetry": "Ag", "allowed_in": "Raman", "gruneisen_parameter": 0.75, "slope_cm-1_per_GPa": 2.1, "kinetic_energy_and_motion": "O 71%, P 22%"}, {"frequency_cm-1": 202, "symmetry": "Au", "allowed_in": "infrared", "gruneisen_parameter": 0.74, "slope_cm-1_per_GPa": 2.2, "kinetic_energy_and_motion": "O 93%; bends P₂O₇ groups"}, {"frequency_cm-1": 203, "symmetry": "Bg", "allowed_in": "Raman", "gruneisen_parameter": 2.55, "slope_cm-1_per_GPa": 7.6, "kinetic_energy_and_motion": "O 78%, P 21%; turns P₂O₇ groups"}, {"frequency_cm-1": 215, "symmetry": "Ag", "allowed_in": "Raman", "gruneisen_parameter": 1.1, "slope_cm-1_per_GPa": 3.5, "kinetic_energy_and_motion": "O 69%, P 27%; shifts P₂O₇ groups"}, {"frequency_cm-1": 226, "symmetry": "Au", "allowed_in": "infrared", "gruneisen_parameter": 2.11, "slope_cm-1_per_GPa": 7.0, "kinetic_energy_and_motion": "O 77%, P 19%"}, {"frequency_cm-1": 229, "symmetry": "Ag", "allowed_in": "Raman", "gruneisen_parameter": 1.57, "slope_cm-1_per_GPa": 5.2, "kinetic_energy_and_motion": "O 85%; bends P₂O₇ groups"}, {"frequency_cm-1": 239, "symmetry": "Bu", "allowed_in": "infrared", "gruneisen_parameter": 1.41, "slope_cm-1_per_GPa": 4.9, "kinetic_energy_and_motion": "O 82%, P 15%; bends P₂O₇ groups"}, {"frequency_cm-1": 243, "symmetry": "Bg", "allowed_in": "Raman", "gruneisen_parameter": 1.02, "slope_cm-1_per_GPa": 3.6, "kinetic_energy_and_motion": "O 70%, P 19%"}, {"frequency_cm-1": 250, "symmetry": "Au", "allowed_in": "infrared", "gruneisen_parameter": 0.9, "slope_cm-1_per_GPa": 3.3, "kinetic_energy_and_motion": "O 87%"}, {"frequency_cm-1": 256, "symmetry": "Ag", "allowed_in": "Raman", "gruneisen_parameter": 1.26, "slope_cm-1_per_GPa": 4.7, "kinetic_energy_and_motion": "O 81%"}, {"frequency_cm-1": 263, "symmetry": "Au", "allowed_in": "infrared", "gruneisen_parameter": 0.64, "slope_cm-1_per_GPa": 2.5, "kinetic_energy_and_motion": "O 97%; bends P₂O₇ groups"}, {"frequency_cm-1": 271, "symmetry": "Bg", "allowed_in": "Raman", "gruneisen_parameter": 0.48, "slope_cm-1_per_GPa": 1.9, "kinetic_energy_and_motion": "O 88%; bends P₂O₇ groups"}, {"frequency_cm-1": 277, "symmetry": "Bu", "allowed_in": "infrared", "gruneisen_parameter": 0.52, "slope_cm-1_per_GPa": 2.1, "kinetic_energy_and_motion": "O 92%; bends P₂O₇ groups"}, {"frequency_cm-1": 298, "symmetry": "Bu", "allowed_in": "infrared", "gruneisen_parameter": 0.28, "slope_cm-1_per_GPa": 1.2, "kinetic_energy_and_motion": "O 88%"}, {"frequency_cm-1": 306, "symmetry": "Bg", "allowed_in": "Raman", "gruneisen_parameter": 0.57, "slope_cm-1_per_GPa": 2.5, "kinetic_energy_and_motion": "O 70%, P 24%"}, {"frequency_cm-1": 309, "symmetry": "Bg", "allowed_in": "Raman", "gruneisen_parameter": 1.07, "slope_cm-1_per_GPa": 4.8, "kinetic_energy_and_motion": "O 72%"}, {"frequency_cm-1": 318, "symmetry": "Bu", "allowed_in": "infrared", "gruneisen_parameter": 0.5, "slope_cm-1_per_GPa": 2.3, "kinetic_energy_and_motion": "O 74%, P 24%"}, {"frequency_cm-1": 322, "symmetry": "Bg", "allowed_in": "Raman", "gruneisen_parameter": 0.52, "slope_cm-1_per_GPa": 2.5, "kinetic_energy_and_motion": "O 70%, P 21%"}, {"frequency_cm-1": 336, "symmetry": "Ag", "allowed_in": "Raman", "gruneisen_parameter": 1.72, "slope_cm-1_per_GPa": 8.4, "kinetic_energy_and_motion": "O 88%"}, {"frequency_cm-1": 338, "symmetry": "Bu", "allowed_in": "infrared", "gruneisen_parameter": 1.38, "slope_cm-1_per_GPa": 6.8, "kinetic_energy_and_motion": "O 94%; bends P₂O₇ groups"}, {"frequency_cm-1": 338, "symmetry": "Au", "allowed_in": "infrared", "gruneisen_parameter": 0.83, "slope_cm-1_per_GPa": 4.1, "kinetic_energy_and_motion": "O 91%; bends P₂O₇ groups"}, {"frequency_cm-1": 352, "symmetry": "Ag", "allowed_in": "Raman", "gruneisen_parameter": 1.24, "slope_cm-1_per_GPa": 6.3, "kinetic_energy_and_motion": "O 81%; bends P₂O₇ groups"}, {"frequency_cm-1": 363, "symmetry": "Au", "allowed_in": "infrared", "gruneisen_parameter": 0.46, "slope_cm-1_per_GPa": 2.4, "kinetic_energy_and_motion": "O 80%, P 19%; bends P₂O₇ groups"}, {"frequency_cm-1": 370, "symmetry": "Bg", "allowed_in": "Raman", "gruneisen_parameter": 0.53, "slope_cm-1_per_GPa": 2.9, "kinetic_energy_and_motion": "O 66%, Si 17%, P 17%"}, {"frequency_cm-1": 374, "symmetry": "Bu", "allowed_in": "infrared", "gruneisen_parameter": 1.27, "slope_cm-1_per_GPa": 6.9, "kinetic_energy_and_motion": "O 88%"}, {"frequency_cm-1": 379, "symmetry": "Bu", "allowed_in": "infrared", "gruneisen_parameter": 0.29, "slope_cm-1_per_GPa": 1.6, "kinetic_energy_and_motion": "O 92%; bends P₂O₇ groups"}, {"frequency_cm-1": 386, "symmetry": "Ag", "allowed_in": "Raman", "gruneisen_parameter": 0.43, "slope_cm-1_per_GPa": 2.4, "kinetic_energy_and_motion": "O 85%; bends P₂O₇ groups"}, {"frequency_cm-1": 392, "symmetry": "Au", "allowed_in": "infrared", "gruneisen_parameter": 0.56, "slope_cm-1_per_GPa": 3.2, "kinetic_energy_and_motion": "O 67%, P 25%; bends P₂O₇ groups"}, {"frequency_cm-1": 394, "symmetry": "Bg", "allowed_in": "Raman", "gruneisen_parameter": 0.56, "slope_cm-1_per_GPa": 3.2, "kinetic_energy_and_motion": "O 82%; bends P₂O₇ groups"}, {"frequency_cm-1": 394, "symmetry": "Au", "allowed_in": "infrared", "gruneisen_parameter": 0.71, "slope_cm-1_per_GPa": 4.1, "kinetic_energy_and_motion": "O 86%"}, {"frequency_cm-1": 396, "symmetry": "Ag", "allowed_in": "Raman", "gruneisen_parameter": 1.04, "slope_cm-1_per_GPa": 6.0, "kinetic_energy_and_motion": "O 65%, Si 23%; bends P₂O₇ groups"}, {"frequency_cm-1": 415, "symmetry": "Au", "allowed_in": "infrared", "gruneisen_parameter": 0.35, "slope_cm-1_per_GPa": 2.1, "kinetic_energy_and_motion": "O 60%, Si 30%; bends P₂O₇ groups"}, {"frequency_cm-1": 427, "symmetry": "Ag", "allowed_in": "Raman", "gruneisen_parameter": 0.3, "slope_cm-1_per_GPa": 1.9, "kinetic_energy_and_motion": "O 71%, P 24%; bends P₂O₇ groups"}, {"frequency_cm-1": 428, "symmetry": "Bg", "allowed_in": "Raman", "gruneisen_parameter": 0.52, "slope_cm-1_per_GPa": 3.2, "kinetic_energy_and_motion": "O 57%, Si 29%"}, {"frequency_cm-1": 432, "symmetry": "Bu", "allowed_in": "infrared", "gruneisen_parameter": 0.55, "slope_cm-1_per_GPa": 3.5, "kinetic_energy_and_motion": "O 75%; bends P₂O₇ groups"}, {"frequency_cm-1": 435, "symmetry": "Bg", "allowed_in": "Raman", "gruneisen_parameter": 0.75, "slope_cm-1_per_GPa": 4.7, "kinetic_energy_and_motion": "O 72%, Si 24%; bends P₂O₇ groups"}, {"frequency_cm-1": 437, "symmetry": "Au", "allowed_in": "infrared", "gruneisen_parameter": 0.49, "slope_cm-1_per_GPa": 3.1, "kinetic_energy_and_motion": "O 60%, Si 37%"}, {"frequency_cm-1": 442, "symmetry": "Ag", "allowed_in": "Raman", "gruneisen_parameter": 0.53, "slope_cm-1_per_GPa": 3.4, "kinetic_energy_and_motion": "O 58%, Si 28%; bends P₂O₇ groups"}, {"frequency_cm-1": 444, "symmetry": "Bu", "allowed_in": "infrared", "gruneisen_parameter": 0.4, "slope_cm-1_per_GPa": 2.6, "kinetic_energy_and_motion": "O 53%, Si 34%"}, {"frequency_cm-1": 446, "symmetry": "Au", "allowed_in": "infrared", "gruneisen_parameter": 0.77, "slope_cm-1_per_GPa": 5.0, "kinetic_energy_and_motion": "O 84%; bends P₂O₇ groups"}, {"frequency_cm-1": 466, "symmetry": "Bg", "allowed_in": "Raman", "gruneisen_parameter": 0.69, "slope_cm-1_per_GPa": 4.7, "kinetic_energy_and_motion": "O 80%; bends P₂O₇ groups"}, {"frequency_cm-1": 469, "symmetry": "Au", "allowed_in": "infrared", "gruneisen_parameter": 0.6, "slope_cm-1_per_GPa": 4.1, "kinetic_energy_and_motion": "O 77%; bends P₂O₇ groups"}, {"frequency_cm-1": 471, "symmetry": "Bg", "allowed_in": "Raman", "gruneisen_parameter": 0.57, "slope_cm-1_per_GPa": 3.9, "kinetic_energy_and_motion": "O 80%; bends P₂O₇ groups"}, {"frequency_cm-1": 472, "symmetry": "Ag", "allowed_in": "Raman", "gruneisen_parameter": 0.45, "slope_cm-1_per_GPa": 3.1, "kinetic_energy_and_motion": "O 78%, P 17%; bends P₂O₇ groups"}, {"frequency_cm-1": 473, "symmetry": "Bu", "allowed_in": "infrared", "gruneisen_parameter": 0.91, "slope_cm-1_per_GPa": 6.3, "kinetic_energy_and_motion": "O 88%; bends P₂O₇ groups"}, {"frequency_cm-1": 475, "symmetry": "Ag", "allowed_in": "Raman", "gruneisen_parameter": 0.34, "slope_cm-1_per_GPa": 2.3, "kinetic_energy_and_motion": "O 80%; bends P₂O₇ groups"}, {"frequency_cm-1": 481, "symmetry": "Bu", "allowed_in": "infrared", "gruneisen_parameter": 0.6, "slope_cm-1_per_GPa": 4.2, "kinetic_energy_and_motion": "O 64%, Si 22%; bends P₂O₇ groups"}, {"frequency_cm-1": 493, "symmetry": "Au", "allowed_in": "infrared", "gruneisen_parameter": 0.42, "slope_cm-1_per_GPa": 3.0, "kinetic_energy_and_motion": "O 61%, P 29%; bends P₂O₇ groups"}, {"frequency_cm-1": 494, "symmetry": "Bu", "allowed_in": "infrared", "gruneisen_parameter": 0.65, "slope_cm-1_per_GPa": 4.7, "kinetic_energy_and_motion": "O 58%, Si 36%"}, {"frequency_cm-1": 507, "symmetry": "Ag", "allowed_in": "Raman", "gruneisen_parameter": 0.71, "slope_cm-1_per_GPa": 5.3, "kinetic_energy_and_motion": "O 75%, Si 21%; bends P₂O₇ groups"}, {"frequency_cm-1": 511, "symmetry": "Au", "allowed_in": "infrared", "gruneisen_parameter": 0.6, "slope_cm-1_per_GPa": 4.5, "kinetic_energy_and_motion": "O 90%; bends P₂O₇ groups"}, {"frequency_cm-1": 517, "symmetry": "Ag", "allowed_in": "Raman", "gruneisen_parameter": 0.59, "slope_cm-1_per_GPa": 4.5, "kinetic_energy_and_motion": "O 74%, Si 22%; bends P₂O₇ groups"}, {"frequency_cm-1": 517, "symmetry": "Bg", "allowed_in": "Raman", "gruneisen_parameter": 0.48, "slope_cm-1_per_GPa": 3.6, "kinetic_energy_and_motion": "O 93%; bends P₂O₇ groups"}, {"frequency_cm-1": 531, "symmetry": "Bu", "allowed_in": "infrared", "gruneisen_parameter": 0.28, "slope_cm-1_per_GPa": 2.2, "kinetic_energy_and_motion": "O 65%, P 24%; bends P₂O₇ groups"}, {"frequency_cm-1": 538, "symmetry": "Bg", "allowed_in": "Raman", "gruneisen_parameter": 0.33, "slope_cm-1_per_GPa": 2.6, "kinetic_energy_and_motion": "O 68%, P 25%; bends P₂O₇ groups"}, {"frequency_cm-1": 552, "symmetry": "Bu", "allowed_in": "infrared", "gruneisen_parameter": 0.31, "slope_cm-1_per_GPa": 2.5, "kinetic_energy_and_motion": "O 68%, P 18%; bends P₂O₇ groups"}, {"frequency_cm-1": 569, "symmetry": "Ag", "allowed_in": "Raman", "gruneisen_parameter": 0.33, "slope_cm-1_per_GPa": 2.8, "kinetic_energy_and_motion": "O 72%, P 23%; bends P₂O₇ groups"}, {"frequency_cm-1": 571, "symmetry": "Bg", "allowed_in": "Raman", "gruneisen_parameter": 0.42, "slope_cm-1_per_GPa": 3.5, "kinetic_energy_and_motion": "O 64%, P 33%; bends P₂O₇ groups"}, {"frequency_cm-1": 573, "symmetry": "Au", "allowed_in": "infrared", "gruneisen_parameter": 0.45, "slope_cm-1_per_GPa": 3.8, "kinetic_energy_and_motion": "Si 42%, O 37%, P 21%"}, {"frequency_cm-1": 596, "symmetry": "Au", "allowed_in": "infrared", "gruneisen_parameter": 0.36, "slope_cm-1_per_GPa": 3.1, "kinetic_energy_and_motion": "O 52%, P 24%, Si 24%; bends P₂O₇ groups"}, {"frequency_cm-1": 607, "symmetry": "Ag", "allowed_in": "Raman", "gruneisen_parameter": 0.38, "slope_cm-1_per_GPa": 3.4, "kinetic_energy_and_motion": "O 45%, Si 39%, P 16%; stretches Si–O"}, {"frequency_cm-1": 608, "symmetry": "Bu", "allowed_in": "infrared", "gruneisen_parameter": 0.6, "slope_cm-1_per_GPa": 5.3, "kinetic_energy_and_motion": "O 69%, P 26%; bends P₂O₇ groups"}, {"frequency_cm-1": 608, "symmetry": "Bg", "allowed_in": "Raman", "gruneisen_parameter": 0.44, "slope_cm-1_per_GPa": 3.9, "kinetic_energy_and_motion": "O 59%, Si 22%, P 19%; bends P₂O₇ groups"}, {"frequency_cm-1": 620, "symmetry": "Ag", "allowed_in": "Raman", "gruneisen_parameter": 0.44, "slope_cm-1_per_GPa": 4.0, "kinetic_energy_and_motion": "O 65%, P 23%; bends P₂O₇ groups"}, {"frequency_cm-1": 622, "symmetry": "Au", "allowed_in": "infrared", "gruneisen_parameter": 0.49, "slope_cm-1_per_GPa": 4.4, "kinetic_energy_and_motion": "O 71%, P 27%; bends P₂O₇ groups"}, {"frequency_cm-1": 638, "symmetry": "Bu", "allowed_in": "infrared", "gruneisen_parameter": 0.33, "slope_cm-1_per_GPa": 3.0, "kinetic_energy_and_motion": "Si 49%, O 36%, P 15%; stretches Si–O"}, {"frequency_cm-1": 654, "symmetry": "Bg", "allowed_in": "Raman", "gruneisen_parameter": 0.46, "slope_cm-1_per_GPa": 4.4, "kinetic_energy_and_motion": "O 51%, Si 40%; stretches Si–O"}, {"frequency_cm-1": 664, "symmetry": "Ag", "allowed_in": "Raman", "gruneisen_parameter": 0.44, "slope_cm-1_per_GPa": 4.3, "kinetic_energy_and_motion": "O 44%, P 29%, Si 27%; bends P₂O₇ groups"}, {"frequency_cm-1": 669, "symmetry": "Au", "allowed_in": "infrared", "gruneisen_parameter": 0.47, "slope_cm-1_per_GPa": 4.6, "kinetic_energy_and_motion": "O 42%, Si 35%, P 23%; bends P₂O₇ groups"}, {"frequency_cm-1": 673, "symmetry": "Bu", "allowed_in": "infrared", "gruneisen_parameter": 0.41, "slope_cm-1_per_GPa": 4.0, "kinetic_energy_and_motion": "O 44%, P 29%, Si 26%; bends P₂O₇ groups"}, {"frequency_cm-1": 699, "symmetry": "Bu", "allowed_in": "infrared", "gruneisen_parameter": 0.56, "slope_cm-1_per_GPa": 5.7, "kinetic_energy_and_motion": "O 53%, P 28%, Si 20%; bends P₂O₇ groups"}, {"frequency_cm-1": 705, "symmetry": "Bg", "allowed_in": "Raman", "gruneisen_parameter": 0.59, "slope_cm-1_per_GPa": 6.1, "kinetic_energy_and_motion": "O 51%, Si 28%, P 21%; bends P₂O₇ groups"}, {"frequency_cm-1": 708, "symmetry": "Ag", "allowed_in": "Raman", "gruneisen_parameter": 0.65, "slope_cm-1_per_GPa": 6.7, "kinetic_energy_and_motion": "O 45%, Si 28%, P 27%; bends P₂O₇ groups"}, {"frequency_cm-1": 722, "symmetry": "Bg", "allowed_in": "Raman", "gruneisen_parameter": 0.58, "slope_cm-1_per_GPa": 6.1, "kinetic_energy_and_motion": "O 49%, Si 28%, P 23%; bends P₂O₇ groups"}, {"frequency_cm-1": 729, "symmetry": "Au", "allowed_in": "infrared", "gruneisen_parameter": 0.68, "slope_cm-1_per_GPa": 7.2, "kinetic_energy_and_motion": "O 53%, Si 27%, P 19%; bends P₂O₇ groups"}, {"frequency_cm-1": 752, "symmetry": "Au", "allowed_in": "infrared", "gruneisen_parameter": 0.53, "slope_cm-1_per_GPa": 5.8, "kinetic_energy_and_motion": "P 58%, O 41%; stretches P–O symmetrically"}, {"frequency_cm-1": 765, "symmetry": "Bu", "allowed_in": "infrared", "gruneisen_parameter": 0.6, "slope_cm-1_per_GPa": 6.7, "kinetic_energy_and_motion": "P 54%, O 38%; stretches P–O symmetrically"}, {"frequency_cm-1": 784, "symmetry": "Bg", "allowed_in": "Raman", "gruneisen_parameter": 0.63, "slope_cm-1_per_GPa": 7.2, "kinetic_energy_and_motion": "P 51%, O 44%; stretches P–O symmetrically"}, {"frequency_cm-1": 789, "symmetry": "Ag", "allowed_in": "Raman", "gruneisen_parameter": 0.59, "slope_cm-1_per_GPa": 6.8, "kinetic_energy_and_motion": "P 53%, O 45%; stretches P–O symmetrically"}, {"frequency_cm-1": 999, "symmetry": "Ag", "allowed_in": "Raman", "gruneisen_parameter": 0.2, "slope_cm-1_per_GPa": 2.9, "kinetic_energy_and_motion": "O 77%, P 23%; stretches P–O"}, {"frequency_cm-1": 1006, "symmetry": "Au", "allowed_in": "infrared", "gruneisen_parameter": 0.2, "slope_cm-1_per_GPa": 3.0, "kinetic_energy_and_motion": "O 79%, P 21%; stretches P–O"}, {"frequency_cm-1": 1018, "symmetry": "Bu", "allowed_in": "infrared", "gruneisen_parameter": 0.17, "slope_cm-1_per_GPa": 2.6, "kinetic_energy_and_motion": "O 76%, P 24%; stretches P–O"}, {"frequency_cm-1": 1029, "symmetry": "Bg", "allowed_in": "Raman", "gruneisen_parameter": 0.21, "slope_cm-1_per_GPa": 3.1, "kinetic_energy_and_motion": "O 70%, P 28%; stretches P–O"}, {"frequency_cm-1": 1090, "symmetry": "Bu", "allowed_in": "infrared", "gruneisen_parameter": 0.08, "slope_cm-1_per_GPa": 1.3, "kinetic_energy_and_motion": "O 77%, P 22%; stretches P–O antisymmetrically"}, {"frequency_cm-1": 1092, "symmetry": "Ag", "allowed_in": "Raman", "gruneisen_parameter": 0.19, "slope_cm-1_per_GPa": 3.0, "kinetic_energy_and_motion": "O 65%, P 34%; stretches P–O antisymmetrically"}, {"frequency_cm-1": 1095, "symmetry": "Au", "allowed_in": "infrared", "gruneisen_parameter": 0.12, "slope_cm-1_per_GPa": 1.9, "kinetic_energy_and_motion": "O 71%, P 28%; stretches P–O"}, {"frequency_cm-1": 1101, "symmetry": "Bg", "allowed_in": "Raman", "gruneisen_parameter": 0.13, "slope_cm-1_per_GPa": 2.1, "kinetic_energy_and_motion": "O 72%, P 28%; stretches P–O antisymmetrically"}, {"frequency_cm-1": 1106, "symmetry": "Ag", "allowed_in": "Raman", "gruneisen_parameter": 0.08, "slope_cm-1_per_GPa": 1.2, "kinetic_energy_and_motion": "O 76%, P 23%; stretches P–O antisymmetrically"}, {"frequency_cm-1": 1111, "symmetry": "Au", "allowed_in": "infrared", "gruneisen_parameter": 0.04, "slope_cm-1_per_GPa": 0.6, "kinetic_energy_and_motion": "O 85%; stretches P–O"}, {"frequency_cm-1": 1117, "symmetry": "Bg", "allowed_in": "Raman", "gruneisen_parameter": 0.06, "slope_cm-1_per_GPa": 1.0, "kinetic_energy_and_motion": "O 84%, P 16%; stretches P–O"}, {"frequency_cm-1": 1120, "symmetry": "Bu", "allowed_in": "infrared", "gruneisen_parameter": 0.08, "slope_cm-1_per_GPa": 1.3, "kinetic_energy_and_motion": "O 74%, P 25%; stretches P–O antisymmetrically"}, {"frequency_cm-1": 1122, "symmetry": "Ag", "allowed_in": "Raman", "gruneisen_parameter": 0.11, "slope_cm-1_per_GPa": 1.8, "kinetic_energy_and_motion": "O 72%, P 27%; stretches P–O antisymmetrically"}, {"frequency_cm-1": 1131, "symmetry": "Au", "allowed_in": "infrared", "gruneisen_parameter": 0.09, "slope_cm-1_per_GPa": 1.5, "kinetic_energy_and_motion": "O 74%, P 26%; stretches P–O"}, {"frequency_cm-1": 1133, "symmetry": "Bu", "allowed_in": "infrared", "gruneisen_parameter": 0.08, "slope_cm-1_per_GPa": 1.4, "kinetic_energy_and_motion": "O 73%, P 26%; stretches P–O"}, {"frequency_cm-1": 1134, "symmetry": "Bg", "allowed_in": "Raman", "gruneisen_parameter": 0.09, "slope_cm-1_per_GPa": 1.6, "kinetic_energy_and_motion": "O 70%, P 29%; stretches P–O"}, {"frequency_cm-1": 1145, "symmetry": "Bg", "allowed_in": "Raman", "gruneisen_parameter": 0.12, "slope_cm-1_per_GPa": 2.0, "kinetic_energy_and_motion": "O 66%, P 33%; stretches P–O antisymmetrically"}, {"frequency_cm-1": 1158, "symmetry": "Au", "allowed_in": "infrared", "gruneisen_parameter": 0.14, "slope_cm-1_per_GPa": 2.4, "kinetic_energy_and_motion": "O 68%, P 32%; stretches P–O antisymmetrically"}, {"frequency_cm-1": 1161, "symmetry": "Bu", "allowed_in": "infrared", "gruneisen_parameter": 0.22, "slope_cm-1_per_GPa": 3.7, "kinetic_energy_and_motion": "O 70%, P 30%; stretches P–O antisymmetrically"}, {"frequency_cm-1": 1163, "symmetry": "Ag", "allowed_in": "Raman", "gruneisen_parameter": 0.13, "slope_cm-1_per_GPa": 2.3, "kinetic_energy_and_motion": "O 73%, P 26%; stretches P–O antisymmetrically"}, {"frequency_cm-1": 1170, "symmetry": "Ag", "allowed_in": "Raman", "gruneisen_parameter": 0.09, "slope_cm-1_per_GPa": 1.5, "kinetic_energy_and_motion": "O 68%, P 32%; stretches P–O antisymmetrically"}, {"frequency_cm-1": 1180, "symmetry": "Bu", "allowed_in": "infrared", "gruneisen_parameter": 0.07, "slope_cm-1_per_GPa": 1.2, "kinetic_energy_and_motion": "O 76%, P 22%; stretches P–O"}, {"frequency_cm-1": 1197, "symmetry": "Au", "allowed_in": "infrared", "gruneisen_parameter": 0.17, "slope_cm-1_per_GPa": 3.0, "kinetic_energy_and_motion": "O 68%, P 31%; stretches P–O antisymmetrically"}, {"frequency_cm-1": 1209, "symmetry": "Ag", "allowed_in": "Raman", "gruneisen_parameter": 0.12, "slope_cm-1_per_GPa": 2.1, "kinetic_energy_and_motion": "O 79%, P 21%; stretches P–O"}, {"frequency_cm-1": 1212, "symmetry": "Bg", "allowed_in": "Raman", "gruneisen_parameter": 0.14, "slope_cm-1_per_GPa": 2.5, "kinetic_energy_and_motion": "O 74%, P 24%; stretches P–O"}, {"frequency_cm-1": 1284, "symmetry": "Bg", "allowed_in": "Raman", "gruneisen_parameter": 0.07, "slope_cm-1_per_GPa": 1.2, "kinetic_energy_and_motion": "O 67%, P 33%; stretches P–O antisymmetrically"}, {"frequency_cm-1": 1302, "symmetry": "Au", "allowed_in": "infrared", "gruneisen_parameter": 0.04, "slope_cm-1_per_GPa": 0.7, "kinetic_energy_and_motion": "O 68%, P 32%; stretches P–O antisymmetrically"}, {"frequency_cm-1": 1304, "symmetry": "Bu", "allowed_in": "infrared", "gruneisen_parameter": 0.1, "slope_cm-1_per_GPa": 1.8, "kinetic_energy_and_motion": "O 66%, P 34%; stretches P–O antisymmetrically"}], "bulk_modulus_GPa": 69, "percent_change_of_axes_for_1_percent_of_volume": {"a": 0.37, "b": 0.31, "c": 0.33}}, "ground_state": {"method": "r²SCAN", "program": "dft", "energy_above_hull_meV_per_atom": 0, "magnetic_order": "none"}, "notes_on_the_results": {"notes": ["A separate calculation of its harmonic spectrum, by frozen waves, found no imaginary mode at its own wavevectors."]}, "run_times": {"this_property": ["r²SCAN relaxation in a fixed cell, 9 runs (40 atoms, 105 k-points): from 30 s (3 steps) to 64 s (6 steps) on 16 vCPUs (AMD EPYC), summing to 6.5 min.", "r²SCAN DFPT Γ-point phonons with their ground state, 3 runs (40 atoms, 24 k-points): 62 to 73 s each on 16 vCPUs (AMD EPYC), summing to 3.4 min.", "Together these used 2.6 vCPU-hours."]}}